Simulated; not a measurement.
{"defect": "a dangling bond on Ga, backed by three N", "passivant": "F", "place": "0.8 Å into the Al₀.₂₅Ga₀.₇₅N from interface 1, the Ga face, (0001), of Al₀.₂₅Ga₀.₇₅N under Al₂O₃", "stack": "Al₂O₃ on Al₀.₂₅Ga₀.₇₅N(0001)", "series": ["one dangling bond's passivants (at H159, a dangling bond on Ga, backed by three N) in a stack of Al₂O₃ on Al₀.₂₅Ga₀.₇₅N(0001), by the passivant", "F on the dangling bonds in a stack of Al₂O₃ on Al₀.₂₅Ga₀.₇₅N(0001)", "F, at the dangling bond that H159 leaves in a stack of Al₂O₃ on Al₀.₂₅Ga₀.₇₅N(0001), and in stacks of the same bonding, by the channel's share of Al"], "model": "The clean cell has 285 atoms and is 11.5 × 11.5 Å in the plane. It repeats 13 Å of Al₀.₂₅Ga₀.₇₅N and 11 Å of amorphous Al₂O₃, with no vacuum. The cell is a periodic stack of 13 Å of Al₀.₂₅Ga₀.₇₅N(0001), at GaN's r²SCAN lattice in the plane, and 11 Å of amorphous Al₂O₃, of about 3.2 g/cm³. The alloy's Al atoms lie at random, while its band edges are those of an ordered crystal. The channel's two faces have 12 N–Al, 10 Ga–O, 4 Al–O, 3 N–H and 1 Ga–H bonds. The film has just enough oxygen to close every shell. The learned potentials NEP89 and PET-MAD melted the film and cooled it over about 110 ps, with restraints that kept the faces' chosen bonds, the layers and a small dipole, and hindered its crystallising. It was chosen from several such quenches for a clean gap and a weak field in the channel, in r²SCAN, as Al₂O₃ on GaN(0001), whose elements were then changed. r²SCAN made and undid 24 defects in it, to let it settle, and relaxed its atoms and its period. A real interface has many local structures, and this is only one model. The disorder of so small a cell leaves a built-in field of about 0.6 V/nm in the film, in HSE06, which shifts its levels with depth. The Al₂O₃ has partly ordered, following the crystal, with its O in five planes, so it is no true glass, though its band edges are taken as the glass's.", "method": "Plane-wave PAW DFT in our DFT code, with waves that fade out about a cutoff of 510 eV and end at 561, the one k-point (¼, ¼, ¼) and 0.01 eV of Gaussian smearing. The meta-GGA r²SCAN and the screened hybrid HSE06 each relaxed all the atoms, at a fixed lattice. The learned potential PET-MAD, which knows no charge, relaxed 12 starts of the bare defect and 42 with the passivant, and proposed their forms. Rough neutral single points, and then the relaxed states' orbitals, suggested which charges could be stable with the Fermi level between about -0.2 and 5.2 eV on HSE06's scale below. No charge past ±4 was tried, nor past ±2 in a cell that differs from the clean one only by an O atom or an added H. r²SCAN relaxed the likeliest forms, and any that were built by rule, with the charge +1, 0 or −1 when bare and +2, +1 or 0 with the passivant. In each charge that the passivated one held, it also relaxed any new form among the lowest two that another learned potential found from those forms and 32 or more distortions. For the passivated defect that search had two rounds, whose starts and forms are counted together, repeats included. The second had more and other distortions, and handed up to twice as many forms to r²SCAN. HSE06 relaxed the lowest of them, and further starts. Each charge's lowest state was then solved again with a free spin and a search for lower electronic states. A charge counts only if it stays at the defect, and its periodic images are removed by this study's own solution of Komsa and Pasquarello's model for layered dielectrics. The single points are only of the charges that HSE06 holds. So small a cell can't show a shallow level. A layer's band edges are calculated apart, in the same functional on a k-mesh, and lined up by the potential at its inner atoms. They are the bulk material's, and lack a thin layer's confinement, though a monolayer's are those of the lone sheet. A crystal's have r²SCAN's shift from spin–orbit coupling, which nothing else has, and a glass's lie in the tails of its bands. No energy has vibrations or temperature.", "known_errors": "Against 10 measured activation energies of H₂'s reaction with dangling bonds and of the H's loss, with zero-point terms, HSE06 was 0.35 eV off on average (16% of their size). That missed our marks, but beat predicting no change between like cases. The others' mean misses were: HISS 0.36 eV (17%), r²SCAN 0.39 eV (18%). At the Si and Ge of a channel, its barriers counted from H₂ in the gas were on average 0.33 eV too low (21%), and its energies to free an H atom 0.48 eV too high (18%). Some of the measured barriers count from H₂ dissolved in the oxide, which could move that first error by 0.1 eV (6%) either way. Those are all in Si, SiGe, SiC or SiO₂, and no other material's, passivant's or step's energy was checked. r²SCAN's anharmonic X–H stretches were on average 2.6% from 12 measured ones, some of them on free surfaces. That failed our check, as it did no better between like cases than predicting no change. Against 10 measured levels of dangling bonds at Si and SiC under SiO₂, HSE06 was 0.58 eV off on average (28% of the gap). That failed our check, as it did no better between like cases than predicting no change. On Si its +1/0 levels were on average 0.31 eV too low (28%), and its 0/−1 levels 0.13 eV too high (12%). On SiC those of a C adatom over a second-layer C, which may not be the measured centre, were 2.01 eV too high (62%). On the hollow site, which was tried afterwards, its +1/0 level was 0.43 eV too low (13%), and its 0/−1 level 0.92 eV too high (28%). Against 46 measured levels of main-group defects in bulk crystals, placed in the middle of such stacks' channels, HSE06 gave a value for 43, and was 0.13 eV off on average (7% of the gap). That missed our marks, but beat predicting no change between like cases. Against 24 measured levels of transition metals placed likewise, HSE06 was 0.18 eV off on average (13% of the gap). That passed our check. Against 9 measured levels in insulators, which are less surely assigned, HSE06 gave a value for 7, and was 0.54 eV off on average (8% of the insulator's calculated gap), mostly too low. That missed our marks, but beat predicting no change between like cases. Against 36 measured valence offsets at insulators, HSE06 was 0.73 eV off on average (36% of their size), mostly too low. That missed our marks, but beat predicting no change between like cases. HSE06's isotropic hyperfine couplings were a median of 22% from 9 measured ones. That missed our marks, but beat predicting no change between like cases. This stack's HSE06 barrier for holes from Al₀.₂₅Ga₀.₇₅N into amorphous Al₂O₃, at its (0001) face, is 0.77 eV (77%) under the median of 2 laboratories' measurements. This stack's HSE06 barrier for electrons from Al₀.₂₅Ga₀.₇₅N into amorphous Al₂O₃, at its (0001) face, is 0.64 eV (30%) under one laboratory's measurement. A 4×4 k-mesh moved r²SCAN's formation energies of seven defects by up to 0.03 eV (about 1%) in a stack on Si that is 12 Å wide, and a Si vacancy's by 0.18 eV (about 5%) in one of 11 Å. The search for forms had one round unless the method says two, and it can miss a lower one, above all in a glass. After one round, a harder search put some charge over 0.1 eV lower in r²SCAN in 18 of 70 random defects, by 0.55 eV on average (19% of those formation energies) and up to 1.3. After two, a third round did so in 8 of 50 others, by 0.47 eV on average (23% of those formation energies) and up to 1.0. A state with fewer than two unpaired electrons had our DFT code's light search for lower electronic states, and its standard one lowered none of 180 such states. In 139 defects, VASP's r²SCAN levels on the same structures differed by 0.02 eV on average (0.8% of the first layer's HSE06 gap). In 73 cases drawn at random, a wider search from another seed found a passivated form over 0.1 eV lower in r²SCAN for 21, by up to 3.44 eV (74% of its binding energy). In 69 cases, VASP's r²SCAN binding energy on the same structures differed by 0.03 eV on average (0.5%).", "notes": ["The stack was built round an H atom at this site, so a larger passivant may have less room than one that was there as the insulator grew.", "In each charge the search preferred forms in which the passivant stays as a cap on that atom. One with other bonds can be lower.", "In HSE06 the passivant isn't only a cap, as it also bonds to other atoms: in charge 0, Al199. Such a charge's energies aren't those of one bond.", "The lone interstitial: In HSE06's charge −1 it brings the new bonds Ga76–F286, Ga77–F286 and Al83–F286. Charge +3 and +2 is lower in part of the gap, with holes in a new bond between two of the stack's anions beside the F.", "With the passivant: Other charges were tried only in r²SCAN, which gave none that HSE06 took up. This cell can't show a shallow level."], "conventions": "Edges, levels and orbitals count from each functional's own valence edge of Al₀.₂₅Ga₀.₇₅N, where that layer comes nearest to the bare defect, though a lone interstitial inside that layer counts from the edge at its own place. A built-in field makes that edge vary with depth, which moves any energy that changes the charge. A binding energy is what it takes to remove the passivant, and a reaction energy is negative where passivation gives energy off. An energy at an edge or at mid-gap has the Fermi level there in Al₀.₂₅Ga₀.₇₅N, and each defect in its lowest held charge. Atoms keep their numbers in the clean stack, added ones follow those, and z runs across the layers. Each near atom is at its periodic image nearest the defect, so a bond may cross the cell's edge. An IAO charge is an atom's charge in our DFT code's intrinsic atomic orbitals.", "band_edges_eV": {"HSE06": {"Al₀.₂₅Ga₀.₇₅N": {"valence": 0.0, "conduction": 3.71}, "amorphous Al₂O₃": {"valence": -0.22, "conduction": 5.21}}, "HISS": {"Al₀.₂₅Ga₀.₇₅N": {"valence": 0.0, "conduction": 4.6}, "amorphous Al₂O₃": {"valence": -0.44, "conduction": 6.06}}, "TASK": {"Al₀.₂₅Ga₀.₇₅N": {"valence": 0.0, "conduction": 3.67}, "amorphous Al₂O₃": {"valence": -0.07, "conduction": 6.04}}, "r²SCAN": {"Al₀.₂₅Ga₀.₇₅N": {"valence": 0.0, "conduction": 2.89}, "amorphous Al₂O₃": {"valence": 0.03, "conduction": 4.41}}, "G₀W₀ from HSE06, in the bulk crystal, on HSE06's scale, with no like correction to the defect's levels": {"known_error": "G₀W₀'s edges aren't shown to be better than the hybrids'. It has no vertex terms or vibrations, its gap of Si is 1.41 eV, or 26% over the 1.12 measured at room temperature, and a start from r²SCAN made seven crystals' gaps 6 to 15% narrower.", "Al₀.₂₅Ga₀.₇₅N": {"valence": -0.83, "conduction": 3.65}}}, "binding_energy_eV": {"against a free F atom": {"with both in charge 0": {"HSE06": 5.46, "HISS": 5.68, "r²SCAN": 5.65}, "at the valence edge": {"HSE06": 2.46, "HISS": 2.2, "r²SCAN": 3.35}, "at mid-gap": {"HSE06": 4.32, "HISS": 4.49, "r²SCAN": 4.8}, "at the conduction edge": {"HSE06": 5.16, "HISS": 5.07, "r²SCAN": 5.58}}, "against interstitial F, as found at one place 5.1 Å into the Al₀.₂₅Ga₀.₇₅N": {"at the valence edge, with that as the fluoride ion": {"HSE06": 3.72, "r²SCAN": 3.69}, "at mid-gap, with that as the fluoride ion": {"HSE06": 3.72, "r²SCAN": 3.69}, "at the conduction edge, with that as the fluoride ion": {"HSE06": 2.71, "r²SCAN": 3.03}, "at the valence edge, with that in its lowest charge, which in HSE06 is +3": {"HSE06": -0.39, "r²SCAN": 2.01}}}, "reaction_energy_at_mid-gap_eV": {"exchanging atoms with F₂ molecules": {"HSE06": -3.54, "HISS": -3.85, "r²SCAN": -3.94}, "from HF, giving off 1/2 H₂": {"HSE06": -0.64, "HISS": -0.81, "r²SCAN": -1.12}}, "effect on the gap of Al₀.₂₅Ga₀.₇₅N": {"bare, it has a deep level in the gap; with the passivant, it is neutral across the gap": ["HSE06", "HISS", "r²SCAN"]}, "lowest_held_charges_as_the_Fermi_level_rises_through_that_gap": {"bare": {"HSE06": ["+1", "0", "−1"], "HISS": ["+1", "0", "−1"], "TASK": ["+1", "0", "−1"], "r²SCAN": ["+1", "0", "−1"]}, "passivated": {"HSE06": ["0"], "HISS": ["0"], "r²SCAN": ["0"]}}, "charge_transition_levels_eV": {"bare": {"+1/0": {"HSE06": 3.0, "HISS": 3.48, "TASK": 2.52, "r²SCAN": 2.31}, "0/−1": {"HSE06": 3.42, "HISS": 3.99, "TASK": 3.13, "r²SCAN": 2.82}}, "passivated": "No deep level was found."}, "agreement_of_the_functionals": {"spread_of_the_binding_energy_at_mid-gap": "0.48 eV, or 11% of HSE06's binding energy", "all_give_the_reaction_with_the_elements_one_sign": true, "all_give_one_effect_on_the_gap": true}, "bare_at_mid-gap_in_HSE06": [{"charge": "+1", "net_spin_moment_mu_B": 0, "atoms": [{"atom": "Ga144", "bonds_angstrom": {"N135": 1.883, "N126": 1.886, "N130": 1.888}, "bond_angles_degrees": [115.4, 118.8, 121.8], "iao_charge": 0.94, "iao_charge_in_the_clean_stack": 0.66}], "largest_move_of_a_host_atom_angstrom": {"within 5 Å": 0.38, "beyond": 0.18}, "included_correction_for_periodic_images_eV": 0.11}], "passivated_in_HSE06": [{"charge": "0", "net_spin_moment_mu_B": 0, "atoms": [{"atom": "F286", "bonds_angstrom": {"Ga144": 1.835, "Al199": 1.963}, "bond_angles_degrees": [135.9], "iao_charge": -0.48}, {"atom": "Ga144", "bonds_angstrom": {"F286": 1.835, "N135": 1.923, "N126": 1.926, "N130": 1.929}, "bond_angles_degrees": [92.4, 102.6, 110.6, 113.9, 116.1, 117.2], "iao_charge": 0.98, "iao_charge_in_the_clean_stack": 0.66}], "new_bonds_angstrom": {"Ga144–F286": 1.84, "Al199–F286": 1.96}, "largest_move_of_a_host_atom_angstrom": {"within 5 Å": 0.26, "beyond": 0.07}, "included_correction_for_periodic_images_eV": 0.0, "near_atoms_angstrom": {"F286": [0.13, 0.18, 0.89], "Ga144": [-0.13, -0.18, -0.89], "N130": [0.36, 1.62, -1.41], "N135": [1.23, -1.49, -1.26], "N126": [-1.96, -0.69, -1.22], "Al199": [0.33, 1.79, 1.99], "O160": [-1.12, 2.48, 1.05], "Al148": [2.04, 2.04, -0.66], "O163": [2.01, 2.08, 1.15], "Ga145": [-1.03, 2.83, -0.77], "O272": [0.28, 0.4, 3.18], "Ga136": [3.0, -1.08, -0.51], "Ga150": [0.76, -3.27, -0.69], "Al147": [-2.39, -2.47, -0.7], "Al115": [0.33, 1.58, -3.28], "Ga120": [1.22, -1.5, -3.22], "N99": [-0.14, -0.19, -3.8], "Ga111": [-1.94, -0.72, -3.22], "Al186": [1.74, -0.5, 3.66]}}], "charges_tried_and_not_held_with_the_passivant": {"r²SCAN": {"+2": "a hole lay in the stack's own filled states, wholly or in part", "+1": "the charge or a change of bonds went elsewhere in the stack"}}, "run_times": ["r²SCAN relaxation in our DFT code, 52 runs (284 to 286 atoms): 55 to 1,966 s each on 16 vCPUs (AMD EPYC, Intel Xeon, Intel Xeon 6975P-C, Intel Xeon Platinum 8488C).", "search of the defect's forms with the learned potential PET-MAD, 5 runs (284 to 286 atoms): 172 to 788 s each on 16 vCPUs (AMD EPYC, Intel Xeon).", "r²SCAN single point with a search for lower states in our DFT code, 11 runs (284 to 286 atoms): 111 to 679 s each on 16 vCPUs (AMD EPYC, Intel Xeon, Intel Xeon 6975P-C).", "r²SCAN rough single points on the proposed forms in our DFT code, 7 runs (284 to 286 atoms): 105 to 286 s each on 16 vCPUs (AMD EPYC, AMD EPYC 9755, Intel Xeon, Intel Xeon 6975P-C, Intel Xeon Platinum 8488C).", "HSE06 relaxation in our DFT code, 5 runs (285 to 286 atoms): 322 to 944 s each on 16 vCPUs (AMD EPYC, Intel Xeon).", "HSE06 single point with a search for lower states in our DFT code, 4 runs (284 to 285 atoms): 36 to 44 s each on one H200.", "HSE06 relaxation in our DFT code, 3 runs (284 atoms): 21 to 24 s each on one H200.", "HISS single point with a search for lower states in our DFT code, 4 runs (284 to 285 atoms): 59 to 118 s each on one H200.", "TASK single point with a search for lower states in our DFT code, 4 runs (284 to 285 atoms): 131 to 244 s each on 16 vCPUs (AMD EPYC, Intel Xeon).", "relaxations with a learned potential, and not DFT, 10 runs (285 to 286 atoms): 9 to 21 s each on one shared H100.", "HSE06 single point with a search for lower states in our DFT code (285 atoms): 817 s on 32 vCPUs (Intel Xeon).", "HISS single point with a search for lower states in our DFT code (285 atoms): 1,112 s on 32 vCPUs (Intel Xeon).", "HSE06 relaxation in our DFT code, 7 runs (286 atoms): 526 to 2,587 s each on 32 vCPUs (AMD EPYC, Intel Xeon).", "HSE06 single point with a search for lower states in our DFT code, 5 runs (286 atoms): 37 to 89 s each on one H100.", "r²SCAN relaxation in our DFT code (285 atoms): 13 s on one H100."]}